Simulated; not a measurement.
{"formula": "Ca3Pd3TlPb2", "space_group": "Amm2", "property": "optical response and colour of a metal", "method": {"name": "r²SCAN", "program": "dft", "known_error": "In our tests on 21 metals, its reflectance near 633 nm missed the measured one by 4 percentage points in the median, but by 19 to 28 in copper, TiN and AuAl₂, and in an earlier test by 38 in VN."}, "notes": ["The spectrum is that of independent particles, without local fields or spin–orbit coupling. The free electrons' damping isn't calculated, but taken as 0.1 eV. The transitions between bands are smeared by 0.1 eV, and their lifetimes, which would smooth peaks and dips, are left out.", "A reflectance is a flat surface's at normal incidence, and the colour is that of its mirror reflection in daylight. They and ε are means over polarisations. The film is free-standing and has that mean ε, and the sunlight is AM1.5G. The sphere is far smaller than the wavelength, and a value for a range is a mean over photon energy.", "The lowest plasmon is taken as the first energy at which ε₁ rises through zero with an ε₂ under 2, or under 5 if that zero is sharp. The strongest peak of energy loss can lie far higher. Over 8 eV ε₁ often grazes zero, so the plasmon can be many eV wide, and another zero could have counted. Its energy hasn't been tested against measurement."], "values": {"unscreened_plasma_energy_of_free_electrons_eV": 3.69, "least_unscreened_plasma_energy_over_polarisations_eV": 3.41, "polarisation_of_plasmon_and_onset": "along a", "lowest_plasmon_eV": 10.29, "interband_onset_eV": null, "reflectance_percent": {"450 nm": 51, "550 nm": 59, "633 nm": 63, "650 nm": 63}, "permittivity_at_633_nm": {"ε1": -7.7, "ε2": 18}, "interband_ε2": {"0.5 eV": 62, "0.75 eV": 48, "1 eV": 36, "1.25 eV": 31, "1.5 eV": 24, "2 eV": 17, "3 eV": 7.5, "5 eV": 5.0}, "plasmonic_quality_−ε1/ε2_at_633_nm": 0.42, "colour_CIELAB": {"L*": 82, "a*": 0, "b*": 8, "C*": 8}, "sunlight_absorbed_by_an_opaque_piece_percent": 38, "daylight_through_a_10_nm_film_percent": 30, "width_of_hyperbolic_range_eV": 0.0, "absorption_of_a_small_sphere_in_water_um2_per_um3": {"400 to 700 nm": 24, "700 to 1350 nm": 5.3}, "mean_interband_ε2_from_800_to_2500_nm": 40}, "structure": {"cell": {"a": 3.965, "b": 13.528, "c": 7.808}, "sites": [["Ca", "2a", 0, 0, 0], ["Ca", "4d", 0, 0.1998, 0.3939], ["Pd", "2a", 0, 0, 0.5986], ["Pd", "4e", 0.5, 0.1682, 0.0936], ["Tl", "2b", 0.5, 0, 0.3274], ["Pb", "4e", 0.5, 0.1322, 0.7277]], "relaxed_in": "r²SCAN", "starting_structure": "a calculated one from the Open Quantum Materials Database"}, "ground_state": {"method": "r²SCAN", "program": "dft", "energy_above_hull_meV_per_atom": 4, "magnetic_order": "none"}, "notes_on_the_results": {"notes": ["The free electrons' plasma energy is 3.69 eV (4.2 along a, 3.4 along b and 3.5 along c). The plasmon is given for light polarised along a, where the crystal conducts best. That polarisation's ε₁ first rises through zero at 1.75 eV, but with an ε₂ of 19 that is too damped to count as a plasmon. The lowest zero that is sharp, or has little loss, is the plasmon at 10.29 eV.", "For light polarised along a, the ε₂ of the transitions between bands is already over 1 at 0.3 eV, the lowest energy that is looked at, so no onset is given. A clear window, in which it stays under 1 just above the plasmon, is looked for only where the plasmon lies under 5 eV.", "At 633 nm, by axis, ε is −3.3 + 24i along a, −13 + 15i along b and −7.0 + 16i along c. Depending on the polarisation, it reflects 59% along a, 70% along b and 60% along c, a contrast of 11 points.", "The absorption of a small sphere of it in water has no strong, clear peak between 0.5 and 5 eV, but rises to 100 μm² per μm³ by 5 eV. The sphere's plasmon needs ε₁ near −3.5 and a small ε₂.", "From 3.25 eV to 3.54 eV, ε₁ is negative for one polarisation and positive for another, and that is the widest of several such stretches. But to count as hyperbolic it has to be larger in size than ε₂ in both, and no such range is 0.05 eV wide. Within that stretch it comes nearest at 3.36 eV, where ε is −1.4 + 9.8i along a, 0.37 + 7.9i along b and 0.16 + 8.9i along c."]}, "run_times": {"this_property": ["r²SCAN single point with independent-particle optics (9 atoms, 288 k-points, 72-point k-mesh for the optics, 154 bands, k·p interpolation between the k-points): 82 s on 4 vCPUs (Intel Xeon)."]}}